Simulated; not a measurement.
{"formula": "NaBaTbCl6", "space_group": "P-31c", "property": "relaxed structure and formation energy", "method": {"name": "r²SCAN+rVV10", "program": "our DFT code"}, "notes": ["A learned potential took the relaxation's first steps, and DFT finished it. No distortion of lower symmetry was looked for, except any that an order of spins or orbitals brings, so the crystal may be unstable against one.", "The hull is built from a list of measured and predicted phases of these elements, in the same method. Most of those were relaxed by a learned potential and then loosely by DFT, which in a few left the potential's cell as it was.", "The formation energy is relative to bcc Na, bcc Ba, hcp Tb (taken without spin, though weak 5d moments would lower that metal by about 20 meV per atom in r²SCAN with 4f frozen) and Cl₂ molecules.", "Our list of phases has no other structure of this formula, so none was compared.", "Tb is calculated as trivalent, with its 4f electrons held in the core, so their moment and levels are left out. Its PAW file is pslibrary's, regenerated with an added f projector that was set by agreement with VASP.", "Holding 4f in the core leaves false steps in formation energy from one lanthanide to the next. The energy above the hull mostly cancels these steps. A frozen 4f shell overstates the lanthanides' contraction. In our r²SCAN tests against measured cells, insulators' volumes were typically 2% too large with Pr or Nd and 1 to 2% too small with Dy to Tm, against 0.5% too large with Y, La or Lu.", "The gap in r²SCAN+rVV10 is usually too narrow, but the 4f levels that are left out, above all Pr's and Tb's, can really lie inside a wide gap, and make the real one narrower still."], "structure": {"cell": {"a": 6.984, "c": 13.006}, "sites": [["Na", "2c", "1/3", "2/3", 0.25], ["Ba", "2b", 0, 0, 0], ["Tb", "2d", "2/3", "1/3", 0.25], ["Cl", "12i", 0.0113, 0.3679, 0.6333]], "relaxed_in": "r²SCAN+rVV10", "before_relaxation": {"source": "a calculated one from the Alexandria database", "space_group": "P-31c", "cell": {"a": 7.141, "c": 13.224}, "sites": [["Na", "2c", "1/3", "2/3", 0.25], ["Ba", "2b", 0, 0, 0], ["Tb", "2d", "2/3", "1/3", 0.25], ["Cl", "12i", 0.018, 0.3668, 0.6354]]}}, "values": {"formation_energy_eV_per_atom": -2.652, "energy_above_hull_meV_per_atom": 59, "band_gap_eV": 5.82, "gap_is_direct": false, "least_direct_gap_eV": 5.86, "density_g_per_cm3": 3.22, "volume_Å3_per_atom": 30.52, "magnetic_order_without_4f_moments": "none", "dimensions_of_bonding": 3, "is_polar": false, "nearest_neighbours_Å": {"Tb–Cl": 2.65, "Na–Cl": 2.75, "Ba–Cl": 3.07}, "neighbours": {"Na": "6 Cl at 2.75 Å [NaCl₆ octahedron, angles 82 to 94°]", "Ba": "6 Cl at 3.07 Å [BaCl₆ octahedron]", "Tb": "6 Cl at 2.65 Å [TbCl₆ octahedron, angles 85 to 94°]", "Cl": "1 Tb at 2.65 Å, 1 Na at 2.75 Å and 1 Ba at 3.07 Å"}, "lowest_mixture_of_other_formulas": [{"formula": "BaTbCl5", "space_group": "C2/c", "share_of_atoms": 0.778, "formation_energy_eV_per_atom": -2.872, "structure_is_by_analogy": true}, {"formula": "NaCl", "space_group": "Fm-3m", "share_of_atoms": 0.222, "formation_energy_eV_per_atom": -2.147, "structure_is_from": "the Materials Project"}], "energy_above_that_mixture_meV_per_atom": 59}, "notes_on_the_results": {"notes": ["Through its 6 Cl, Na shares edges with 3 Tb, and corners with 6 Ba. Through its 6 Cl, Ba shares corners with 6 Na and 6 Tb. Through its 6 Cl, Tb shares edges with 3 Na, and corners with 6 Ba.", "No moments survive from a start with parallel spins.", "The band gap is indirect, from a point near k = (0.22, 0.11, 0) to M. At their nearest, the two edges' k-points lie 0.25 Å⁻¹ apart. The least direct gap lies at M. Here k is in the reciprocal axes of the conventional cell."], "on_the_method": {"known_error": "On compounds with a large volume per atom in our tests, it missed measured formation enthalpies by 0.06 eV per atom and volumes by 1.7% on average. Its competing phases and elements may have used any of our builds. Put on one zero, their energies agreed within 0.13 meV per atom in nine of ten, but about one magnetic run in fifty ended in another state."}}, "run_times": {"relaxation_and_ground_state": ["The learned potential PET-OMat, first guess at the structure, which DFT may not use (18 atoms): 9 s on 4 vCPUs (Intel Xeon).", "Our DFT code, r²SCAN+rVV10 single point, 2 runs (18 atoms): 33 s (75 k-points) and 41 s (32 k-points, spin-polarised) on 4 vCPUs (Intel Xeon).", "Our DFT code, r²SCAN+rVV10 relaxation (18 atoms, 32 k-points, 6 steps): 18 s on 16 vCPUs (Intel Xeon).", "Our DFT code, r²SCAN+rVV10 single point with band energies, 2 runs (18 atoms, 32 k-points): 10 s (bands at 18 k-points) and 14 s (bands at 26 k-points) on 16 vCPUs (Intel Xeon).", "Together these used 17 vCPU-minutes."]}}